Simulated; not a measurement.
{"formula": "C12H13ClO4", "space_group": "P-1", "property": "relaxed structure and formation energy", "method": {"name": "r²SCAN+rVV10", "program": "dft", "known_error": "On molecular and organic crystals with hydrogen in our tests, none with a Hubbard U, it put 14 formation energies 0.1 eV per atom below their measured enthalpies, and made volumes 5% too small, on average. Its competing phases and elements may have used any of our builds. Put on one zero, their energies agreed within 0.13 meV per atom in nine of ten, but about one magnetic run in fifty ended in another state."}, "notes": ["The hull is built from a list of measured and predicted phases of these elements, in the same method. Most of those were relaxed by a learned potential and then loosely by DFT, which in a few left the potential's cell as it was.", "The formation energy leaves out zero-point energy, which matters with so much hydrogen.", "The cohesive energy is relative to free atoms, and not to free molecules.", "An organic compound can lie far above the hull and still keep, since its bonds change only over high barriers.", "The groups are judged by their atoms' distances, and leave out bonds to metals.", "A label such as C1 counts that element's sites, in the structure's order.", "The formation energy is relative to graphite, H₂ molecules, O₂ molecules and Cl₂ molecules.", "Our list of phases has no other structure of this formula, so none was compared.", "In a crystal of molecules, the gap in r²SCAN+rVV10 was typically 35 to 45% narrower than by G₀W₀ in our tests."], "values": {"formation_energy_eV_per_atom": -0.235, "energy_above_hull_meV_per_atom": 295, "cohesive_energy_eV_per_atom": 4.75, "band_gap_eV": 3.02, "gap_is_direct": true, "least_direct_gap_eV": 3.02, "density_g_per_cm3": 1.51, "volume_Å3_per_atom": 9.4, "magnetic_order": "none", "covalent_groups_of_non_metals_per_formula_unit": {"C12H13ClO4": 1}, "dimensions_of_bonding": 0, "is_polar": false, "nearest_neighbours_Å": {"C–H": 1.08, "C–O": 1.23, "C–C": 1.33, "C–Cl": 1.76}, "neighbours": {"C1 and C4": "3 C at 1.39 to 1.47 Å", "C2": "1 H at 1.10 Å, 1 O at 1.23 Å and 1 C at 1.45 Å (O–C–C 126°)", "C3, C5 and C6": "1 O at 1.34 to 1.36 Å and 2 C at 1.39 to 1.42 Å", "C7": "1 H at 1.08 Å and 2 C at 1.39 and 1.40 Å (C–C–C 119°)", "C8": "2 C at 1.33 and 1.47 Å (125° apart) and 1 Cl at 1.76 Å", "C9, C10 and C12": "3 H at 1.09 Å and 1 O at 1.43 to 1.44 Å", "C11": "2 H at 1.08 Å (119° apart) and 1 C at 1.33 Å", "H1, H2, H3, H4, H5, H6, H7, H8, H9, H10, H11, H12 and H13": "1 C at 1.08 to 1.10 Å", "O1, O3 and O4": "2 C at 1.34 to 1.44 Å (114 to 119° apart)", "O2": "1 C at 1.23 Å", "Cl": "1 C at 1.76 Å"}, "lowest_mixture_of_other_formulas": [{"formula": "(H3O)Cl·3H2O", "space_group": "P2_1", "share_of_atoms": 0.467, "formation_energy_eV_per_atom": -1.045, "structure_is_by_analogy": true}, {"formula": "C", "share_of_atoms": 0.367}, {"formula": "CH4", "space_group": "I-43m", "share_of_atoms": 0.167, "formation_energy_eV_per_atom": -0.258, "structure_is_from": "the Materials Project"}], "energy_above_that_mixture_meV_per_atom": 295}, "structure": {"cell": {"a": 7.96, "b": 8.007, "c": 9.611, "alpha": 88.26, "beta": 83.85, "gamma": 67.91}, "sites": [["C", "2i", 0.0157, 0.3464, 0.3403], ["C", "2i", 0.0181, 0.7983, 0.5823], ["C", "2i", 0.0649, 0.6641, 0.2482], ["C", "2i", 0.0958, 0.3612, 0.7761], ["C", "2i", 0.1142, 0.522, 0.7348], ["C", "2i", 0.1757, 0.3769, 0.3612], ["C", "2i", 0.2019, 0.5322, 0.3143], ["C", "2i", 0.2423, 0.2211, 0.8425], ["C", "2i", 0.2424, 0.8472, 0.216], ["C", "2i", 0.2418, 0.6837, 0.8617], ["C", "2i", 0.3441, 0.0605, 0.7875], ["C", "2i", 0.4532, 0.2781, 0.4671], ["H", "2i", 0.0861, 0.1282, 0.4872], ["H", "2i", 0.1628, 0.6659, 0.9569], ["H", "2i", 0.1743, 0.8153, 0.8162], ["H", "2i", 0.2255, 0.9751, 0.1653], ["H", "2i", 0.2581, 0.856, 0.3267], ["H", "2i", 0.3246, 0.5527, 0.3314], ["H", "2i", 0.3179, 0.0262, 0.6859], ["H", "2i", 0.3617, 0.74, 0.1644], ["H", "2i", 0.3776, 0.6691, 0.8853], ["H", "2i", 0.4098, 0.3951, 0.5371], ["H", "2i", 0.4491, 0.9616, 0.842], ["H", "2i", 0.4683, 0.8426, 0.4786], ["H", "2i", 0.4629, 0.704, 0.6247], ["O", "2i", 0.0786, 0.8179, 0.2005], ["O", "2i", 0.1517, 0.8391, 0.5848], ["O", "2i", 0.2697, 0.5409, 0.7636], ["O", "2i", 0.2989, 0.2464, 0.4291], ["Cl", "2i", 0.2779, 0.278, 0.0099]], "relaxed_in": "r²SCAN+rVV10", "before_relaxation": {"source": "a measured one from the Crystallography Open Database", "space_group": "P-1", "cell": {"a": 8.052, "b": 8.121, "c": 9.906, "alpha": 88.43, "beta": 86.17, "gamma": 67.87}, "sites": [["C", "2i", 0.0112, 0.3503, 0.3438], ["C", "2i", 0.0202, 0.7967, 0.5837], ["C", "2i", 0.0669, 0.6541, 0.244], ["C", "2i", 0.0946, 0.3666, 0.7787], ["C", "2i", 0.1178, 0.52, 0.7322], ["C", "2i", 0.1717, 0.3762, 0.3635], ["C", "2i", 0.2012, 0.5257, 0.3139], ["C", "2i", 0.2383, 0.2269, 0.8491], ["C", "2i", 0.245, 0.833, 0.2103], ["C", "2i", 0.2585, 0.6687, 0.8571], ["C", "2i", 0.352, 0.0699, 0.7923], ["C", "2i", 0.4516, 0.2722, 0.4689], ["H", "2i", 0.0721, 0.1306, 0.4712], ["H", "2i", 0.1921, 0.6498, 0.9387], ["H", "2i", 0.193, 0.7868, 0.8197], ["H", "2i", 0.2388, 0.9438, 0.165], ["H", "2i", 0.2585, 0.8416, 0.3071], ["H", "2i", 0.3107, 0.5399, 0.3274], ["H", "2i", 0.3417, 0.0442, 0.701], ["H", "2i", 0.3482, 0.7337, 0.1712], ["H", "2i", 0.3779, 0.6605, 0.88], ["H", "2i", 0.4163, 0.3806, 0.5231], ["H", "2i", 0.4413, 0.9865, 0.8442], ["H", "2i", 0.4744, 0.8298, 0.4784], ["H", "2i", 0.4794, 0.7158, 0.6135], ["O", "2i", 0.0826, 0.8036, 0.1919], ["O", "2i", 0.1511, 0.8345, 0.5868], ["O", "2i", 0.2767, 0.5351, 0.7582], ["O", "2i", 0.2948, 0.2458, 0.4333], ["Cl", "2i", 0.2621, 0.2751, 0.0151]]}}, "measured": ["Measured at 180 K: a = 8.052 Å, b = 8.121 Å, c = 9.906 Å, α = 88.43°, β = 86.17° and γ = 67.87° (Panda et al., Acta Crystallographica C, 2001; COD 2011684). The relaxed volume is 5.8% smaller. In the measured cell, the relaxed fractional coordinates put every atom but H within 0.15 Å of its measured place, and every H within 0.33 Å. A measured place of H is often rough, above all where it was found with X-rays, which hardly see H and put it too near the atom that it is bonded to."], "notes_on_the_results": {"notes": ["DFT reaches this structure both by itself and after a learned potential has taken the relaxation's first steps. No distortion of lower symmetry was looked for, except any that an order of spins or orbitals brings, so the crystal may be unstable against one.", "Its volume ends 6% smaller than in the measured structure from which it began. The calculation leaves out thermal and zero-point expansion.", "The strongest bonds, judged by their lengths, form separate C₁₂H₁₃O₄Cl groups, and the shortest contact between those is H–H at 2.31 Å. Between atoms other than H it is C–O at 2.91 Å.", "No moments survive from a start with parallel spins.", "The band gap is direct, at the zone-boundary point k = (0.5, 0.5, 0.5). The conduction bands are as low at the zone-boundary point k = (0, 0.5, −0.5), to within 0.01 eV. Here k is in the reciprocal axes of the conventional cell."]}, "run_times": {"relaxation_and_ground_state": ["The learned potential PET-MAD, first guess at the structure, which DFT may not use (60 atoms): 46 s on 4 vCPUs (AMD EPYC).", "r²SCAN+rVV10 single point, 2 runs (60 atoms, 18 k-points, spin-polarised): 13 to 14 s each on 16 vCPUs (AMD EPYC).", "r²SCAN+rVV10 relaxation, 3 runs (60 atoms): from 18 s (12 k-points, 12 steps) to 32 s (18 k-points, 14 steps) on 16 vCPUs (AMD EPYC), summing to 74 s.", "r²SCAN+rVV10 single point with band energies, 2 runs (60 atoms, 3×3×3 k-mesh): 26 s (bands at 45 k-points) and 55 s (bands at 107 k-points) on 16 vCPUs (Intel Xeon).", "Together these used 52 vCPU-minutes."]}}